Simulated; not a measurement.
{"material": "amorphous SiO₂/largely crystalline HfO₂ with an oxide layer of 75% Mg and 25% Ge", "family": "dipole layers between amorphous silica and largely crystalline hafnia", "design": {"dopant": "Ge", "codopant": "Mg", "share": 75}, "added_cations_1e14_per_cm2": {"Ge": 1.81, "Mg": 5.44}, "method": "Learned potentials made this structure. NEP89 quenched the two films, and PET-MAD relaxed them, and then, with every mass set to 25 u, melted the middle of the stack at 5000 K, held it at 3200 K for 4.5 ps, cooled it to 1400 K in 9 ps and then to 100 K, and relaxed it. r²SCAN at 500 eV (PAW, Γ point, dipole correction) then relaxed it for up to 12 steps, towards 0.12 eV/Å. Atoms tagged 0 stayed where the potentials put them, and those tagged 2 moved as one body. The undoped stacks' and crystalline oxides' values were calculated beforehand in the DFT code, with the same PAW files. A threshold shift is the vacuum step of a blank, which is the same stack with a layer of HfO₂, less this stack's.", "check_against_measurements": "This method missed its check: for six elements, differences between mean shifts were 0.32 V off, where 0.25 was allowed and predicting no change gives 0.44. That supports a large change's direction, and not its size. The other quantities are unchecked. No measured shift was compared for Ge.", "limits": "There is no silicon channel, gate metal or fixed charge, and the layer was put at the interface by hand. The potentials have no explicit long-range electrostatics. PET-MAD's energies favour large dipoles more than r²SCAN's do, so it probably exaggerates differences between layers. The slab's free faces can set its gap. The melt's height is fixed by an assumed volume for each oxide, which the added thickness mostly repeats.", "note": "This is one small glass. Its step scatters from glass to glass by 0.6 to 1.2 V, depending on the layer, so only the mean of many is a prediction. A state's shares are as the DFT code divides it among the atoms, and another division would give other shares.", "zero_of_the_shifts": "The blank only adds HfO₂ to HfO₂, which should shift nothing, yet its vacuum step lies 0.26 ± 0.05 V from that of the stack with no layer, for an unknown cause. So the zero of these shifts is unsure by about that much, and those from the blank were mostly more negative than the measured ones.", "threshold_shift_of_all_cells_V": {"mean": -0.305, "standard_error": 0.086, "cells": 127, "mean_from_the_stack_with_no_layer": -0.042}, "r2SCAN": {"vacuum_step_hafnia_less_silica_eV": -0.049, "slab_gap_eV": 3.776, "highest_filled_state_shares": {"O": 0.95, "Si": 0.0, "Hf": 0.05, "Mg": 0.0, "Ge": 0.0}, "lowest_empty_state_shares": {"O": 0.65, "Si": 0.15, "Hf": 0.05, "Mg": 0.11, "Ge": 0.04}, "threshold_shift_V": -1.5, "largest_force_left_eV_per_angstrom": 0.117, "dopants": {"Ge": {"effective_coordination_number": 3.91, "oxygen_bond_angstrom": 1.756, "share_of_its_oxygens_on_Si": 0.29, "share_of_its_oxygens_on_Hf": 0.43}, "Mg": {"effective_coordination_number": 3.78, "oxygen_bond_angstrom": 1.981, "share_of_its_oxygens_on_Si": 0.52, "share_of_its_oxygens_on_Hf": 0.43}}, "Si_O_Si_bridges": 41, "oxygens_on_one_Si": 14, "O_O_bonds": 0}, "structure_from_the_learned_potentials": {"cell_angstrom": [10.5, 10.5, 29.0], "elements": "O O Si O O O O O O O Si O O O Si Si O O Si Si O O Si Si O O Si O Si Si O Si Si Si Si Si O Si Si O Si O Si O O O O O Si O O O O O O Si O O O O O O O Si O O Si O O O O O Hf O O Hf O O O O O Hf Hf Hf O Hf O O O O Hf O O O Hf O O Hf Hf O O O O O O O Hf O O O Hf Hf Hf O O O O O O O O Hf O O O Hf Hf Hf O Hf O Hf O O Hf O O O O Hf Hf Hf O O Mg Ge Mg O O Ge O Mg Mg Mg O O O O Mg O O O", "tags": "010111010010110100001001011111000111000000000101000011110111110111111000211212212211112222212211112211211212211121122121221121121222211211221221111111111111111111", "positions_angstrom": [[8.918, 8.432, 8.673], [3.252, 1.134, 12.174], [9.775, 1.052, 7.439], [7.689, 9.845, 10.472], [10.04, 8.515, 11.128], [5.516, 0.699, 11.309], [4.837, 8.443, 8.271], [7.46, 2.422, 18.603], [6.283, 1.078, 8.887], [0.777, 1.049, 6.852], [7.437, 3.305, 13.285], [5.702, 6.305, 5.843], [0.755, 0.751, 11.576], [4.734, 6.655, 10.278], [7.134, 6.383, 6.715], [1.671, 1.495, 12.734], [3.78, 4.45, 5.588], [2.109, 9.531, 5.727], [1.842, 8.138, 6.569], [5.511, 2.351, 8.241], [6.834, 7.937, 13.15], [2.535, 3.349, 7.542], [4.111, 5.93, 6.238], [8.733, 3.258, 10.648], [6.579, 3.515, 8.019], [4.18, 9.267, 12.702], [0.469, 1.533, 10.195], [6.333, 5.634, 12.025], [7.444, 6.808, 12.209], [8.72, 8.57, 10.259], [4.159, 5.885, 7.862], [8.142, 3.76, 7.741], [2.794, 3.078, 9.111], [3.179, 3.82, 16.554], [2.188, 4.467, 11.614], [8.758, 5.653, 14.548], [8.94, 2.442, 7.14], [2.239, 0.499, 6.425], [9.228, 8.556, 7.083], [8.087, 7.658, 6.313], [5.133, 6.892, 8.706], [8.111, 5.044, 6.716], [3.501, 2.99, 6.277], [4.367, 2.756, 9.31], [4.866, 2.257, 6.767], [1.851, 3.121, 12.456], [2.849, 6.98, 5.92], [4.174, 6.702, 13.038], [3.508, 9.333, 8.6], [3.264, 0.193, 7.706], [6.653, 6.576, 8.257], [2.259, 8.384, 8.138], [7.828, 7.273, 10.734], [1.473, 5.764, 12.125], [4.043, 4.165, 15.253], [4.096, 10.342, 11.575], [0.204, 7.961, 6.625], [2.2, 4.284, 9.989], [7.761, 1.962, 10.711], [3.892, 4.524, 11.763], [5.876, 3.101, 13.185], [1.234, 1.111, 14.175], [8.663, 4.085, 9.252], [6.864, 0.689, 10.344], [3.554, 9.781, 10.157], [8.315, 3.941, 12.047], [4.761, 5.942, 11.755], [1.926, 1.784, 9.539], [10.131, 4.775, 14.643], [9.102, 10.183, 6.83], [2.8, 1.732, 5.494], [9.939, 0.973, 9.059], [10.407, 8.09, 23.079], [5.28, 0.024, 19.841], [4.794, 7.031, 15.65], [6.906, 2.842, 23.081], [1.663, 5.268, 19.856], [1.659, 4.135, 23.453], [3.406, 1.367, 21.692], [8.746, 8.006, 19.349], [10.405, 9.341, 21.495], [3.406, 2.84, 23.079], [5.261, 1.273, 18.196], [0.016, 8.999, 19.348], [8.952, 0.538, 16.082], [5.078, 6.687, 17.731], [8.657, 1.696, 23.505], [3.406, 6.618, 21.693], [6.908, 6.617, 21.693], [8.655, 9.385, 23.453], [8.657, 5.504, 21.98], [8.76, 0.009, 19.777], [10.407, 6.619, 21.689], [1.655, 1.694, 23.503], [1.728, 1.311, 18.325], [5.919, 9.951, 14.927], [0.176, 7.813, 17.588], [0.041, 4.161, 19.371], [3.407, 8.091, 23.08], [5.156, 1.694, 23.505], [1.716, 6.294, 15.706], [1.663, 0.118, 19.891], [10.406, 1.368, 21.693], [1.822, 2.822, 19.597], [1.59, 3.607, 16.241], [5.157, 6.944, 23.505], [7.158, 0.863, 15.326], [6.906, 9.34, 21.497], [10.406, 4.092, 21.499], [0.276, 10.48, 17.751], [6.92, 8.99, 19.255], [8.824, 1.05, 18.088], [6.908, 8.089, 23.08], [3.462, 0.156, 18.015], [10.271, 2.444, 18.3], [5.152, 4.135, 23.454], [8.653, 4.137, 23.455], [8.842, 6.35, 13.006], [6.907, 1.368, 21.693], [5.089, 5.382, 19.797], [8.659, 6.944, 23.505], [5.156, 0.254, 21.98], [6.841, 7.594, 17.734], [3.17, 7.852, 17.628], [3.406, 4.091, 21.495], [3.408, 4.082, 19.449], [6.773, 4.137, 19.296], [1.655, 0.255, 21.978], [3.447, 5.052, 17.613], [5.156, 5.505, 21.981], [5.156, 9.385, 23.453], [8.655, 0.256, 21.98], [6.906, 4.09, 21.497], [5.054, 8.008, 19.367], [3.345, 9.092, 19.392], [1.654, 9.385, 23.451], [6.887, 10.466, 17.758], [8.64, 4.945, 19.769], [3.407, 9.339, 21.496], [10.407, 2.841, 23.081], [5.213, 8.338, 14.142], [1.656, 5.505, 21.981], [1.655, 6.944, 23.505], [5.066, 2.825, 19.464], [0.339, 0.009, 15.507], [0.541, 5.003, 16.106], [5.99, 4.012, 15.732], [1.686, 8.101, 19.786], [8.03, 1.937, 13.877], [1.666, 7.878, 16.677], [1.602, 9.048, 15.445], [3.433, 5.95, 14.681], [4.607, 2.615, 11.948], [0.081, 7.016, 12.118], [8.609, 6.689, 15.687], [6.027, 2.115, 16.316], [10.295, 2.91, 10.709], [7.537, 4.521, 14.468], [8.794, 6.906, 17.615], [3.455, 2.516, 17.478], [6.263, 4.934, 17.477], [10.156, 5.174, 17.577]]}, "structure_after_r2SCAN": {"cell_angstrom": [10.5, 10.5, 29.0], "elements": "O O Si O O O O O O O Si O O O Si Si O O Si Si O O Si Si O O Si O Si Si O Si Si Si Si Si O Si Si O Si O Si O O O O O Si O O O O O O Si O O O O O O O Si O O Si O O O O O Hf O O Hf O O O O O Hf Hf Hf O Hf O O O O Hf O O O Hf O O Hf Hf O O O O O O O Hf O O O Hf Hf Hf O O O O O O O O Hf O O O Hf Hf Hf O Hf O Hf O O Hf O O O O Hf Hf Hf O O Mg Ge Mg O O Ge O Mg Mg Mg O O O O Mg O O O", "tags": "010111010010110100001001011111000111000000000101000011110111110111111000211212212211112222212211112211211212211121122121221121121222211211221221111111111111111111", "positions_angstrom": [[8.918, 8.432, 8.673], [3.319, 1.243, 12.11], [9.775, 1.052, 7.439], [7.711, 9.878, 10.451], [10.128, 8.67, 11.07], [5.577, 0.775, 11.314], [4.837, 8.443, 8.271], [7.938, 2.801, 18.492], [6.283, 1.078, 8.887], [0.777, 1.049, 6.852], [7.662, 3.384, 13.327], [5.702, 6.305, 5.843], [0.812, 0.823, 11.601], [4.808, 6.681, 10.282], [7.134, 6.383, 6.715], [1.762, 1.621, 12.702], [3.78, 4.45, 5.588], [2.109, 9.531, 5.727], [1.842, 8.138, 6.569], [5.511, 2.351, 8.241], [7.04, 8.04, 13.082], [2.535, 3.349, 7.542], [4.111, 5.93, 6.238], [8.795, 3.287, 10.648], [6.579, 3.515, 8.019], [4.275, 9.395, 12.704], [0.492, 1.536, 10.189], [6.483, 5.693, 12.016], [7.612, 6.847, 12.203], [8.778, 8.636, 10.254], [4.159, 5.885, 7.862], [8.142, 3.76, 7.741], [2.794, 3.078, 9.111], [3.597, 4.128, 16.546], [2.32, 4.572, 11.58], [9.085, 5.773, 14.523], [8.94, 2.442, 7.14], [2.239, 0.499, 6.425], [9.228, 8.556, 7.083], [8.087, 7.658, 6.313], [5.133, 6.892, 8.706], [8.111, 5.044, 6.716], [3.501, 2.99, 6.277], [4.367, 2.756, 9.31], [4.866, 2.257, 6.767], [1.932, 3.239, 12.41], [2.849, 6.98, 5.92], [4.384, 6.841, 13.022], [3.508, 9.333, 8.6], [3.264, 0.193, 7.706], [6.653, 6.576, 8.257], [2.259, 8.384, 8.138], [7.984, 7.286, 10.716], [1.615, 5.904, 11.994], [4.448, 4.396, 15.224], [4.154, 10.431, 11.548], [0.204, 7.961, 6.625], [2.281, 4.323, 9.969], [7.811, 2.003, 10.706], [4.017, 4.598, 11.782], [6.102, 3.219, 13.209], [1.436, 1.289, 14.174], [8.663, 4.085, 9.252], [6.905, 0.737, 10.343], [3.589, 9.814, 10.151], [8.478, 4.0, 12.042], [4.909, 6.008, 11.772], [1.932, 1.78, 9.507], [10.496, 4.948, 14.618], [9.102, 10.183, 6.83], [2.8, 1.732, 5.494], [9.939, 0.973, 9.059], [10.928, 8.503, 23.027], [5.818, 0.406, 19.796], [5.204, 7.27, 15.612], [7.428, 3.255, 23.029], [2.177, 5.659, 19.792], [2.181, 4.548, 23.401], [3.928, 1.78, 21.64], [9.231, 8.384, 19.292], [10.926, 9.754, 21.443], [3.928, 3.254, 23.027], [5.729, 1.654, 18.184], [0.502, 9.372, 19.302], [9.386, 0.798, 16.078], [5.579, 7.034, 17.72], [9.178, 2.109, 23.453], [3.928, 7.031, 21.641], [7.429, 7.03, 21.641], [9.176, 9.798, 23.401], [9.178, 5.918, 21.928], [9.251, 0.398, 19.71], [10.929, 7.032, 21.637], [2.177, 2.107, 23.451], [2.215, 1.687, 18.294], [6.257, 10.12, 14.861], [0.637, 8.182, 17.518], [0.558, 4.542, 19.342], [3.928, 8.504, 23.028], [5.678, 2.108, 23.453], [2.111, 6.558, 15.664], [2.162, 0.494, 19.844], [10.927, 1.781, 21.641], [2.329, 3.204, 19.563], [2.01, 3.891, 16.25], [5.679, 7.358, 23.453], [7.509, 0.973, 15.436], [7.427, 9.753, 21.445], [10.927, 4.505, 21.447], [0.787, 10.843, 17.695], [7.412, 9.368, 19.212], [9.323, 1.435, 18.029], [7.429, 8.503, 23.028], [3.96, 0.506, 17.986], [10.765, 2.8, 18.314], [5.674, 4.549, 23.402], [9.174, 4.55, 23.403], [9.044, 6.416, 12.958], [7.428, 1.781, 21.641], [5.596, 5.779, 19.72], [9.18, 7.357, 23.453], [5.678, 0.668, 21.928], [7.327, 7.964, 17.671], [3.659, 8.174, 17.596], [3.928, 4.504, 21.443], [3.909, 4.467, 19.411], [7.29, 4.503, 19.253], [2.177, 0.668, 21.926], [3.906, 5.392, 17.545], [5.678, 5.918, 21.929], [5.677, 9.798, 23.401], [9.176, 0.669, 21.928], [7.428, 4.503, 21.445], [5.56, 8.391, 19.328], [3.835, 9.452, 19.352], [2.176, 9.798, 23.399], [7.348, 10.816, 17.669], [9.146, 5.327, 19.72], [3.928, 9.752, 21.444], [10.928, 3.254, 23.029], [5.46, 8.557, 14.093], [2.177, 5.918, 21.929], [2.177, 7.358, 23.453], [5.574, 3.213, 19.438], [0.743, 0.174, 15.582], [0.936, 5.272, 16.052], [6.379, 4.262, 15.784], [2.171, 8.476, 19.725], [8.279, 2.027, 13.9], [2.156, 8.151, 16.647], [2.133, 9.313, 15.404], [3.831, 6.171, 14.731], [4.723, 2.693, 12.127], [0.227, 7.153, 12.02], [8.996, 6.867, 15.622], [6.403, 2.358, 16.267], [10.354, 2.937, 10.649], [7.871, 4.63, 14.473], [9.268, 7.247, 17.545], [3.93, 2.863, 17.483], [6.744, 5.272, 17.438], [10.61, 5.51, 17.539]]}, "run_times": ["melt and quench of 2 cells with the learned potential PET-MAD, 64 runs (162 atoms): 1,965 to 5,062 s each on 4 vCPUs (AMD EPYC, Intel Xeon).", "r²SCAN relaxation, 128 runs (162 atoms): 95 to 1,274 s each on 16 vCPUs (AMD EPYC, Intel Xeon).", "HSE06 single point, 3 runs (162 atoms): 422 to 584 s each on 16 vCPUs (AMD EPYC)."]}